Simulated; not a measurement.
{"formula": "YPd14Bi", "space_group": "P4/mmm", "property": "band gap", "method": {"name": "HSE06, without phonons or spin–orbit coupling", "program": "dft", "known_error": "In our tests HSE06 closed several narrow gaps, of up to 0.3 eV, and an optical one of 0.75 eV. A zero can also be false where the real crystal has a lower symmetry."}, "structure": {"cell": {"a": 5.687, "c": 7.926}, "sites": [["Y", "1a", 0, 0, 0], ["Pd", "1b", 0, 0, 0.5], ["Pd", "1d", 0.5, 0.5, 0.5], ["Pd", "2e", 0, 0.5, 0.5], ["Pd", "2f", 0, 0.5, 0], ["Pd", "8r", 0.2498, 0.2498, 0.2583], ["Bi", "1c", 0.5, 0.5, 0]], "relaxed_in": "r²SCAN", "starting_structure": "a calculated one from the Alexandria database"}, "values": {"band_gap_eV": 0.0, "band_gap_with_spin_orbit_eV": null}, "ground_state": {"method": "r²SCAN", "program": "dft", "energy_above_hull_meV_per_atom": 27, "band_gap_eV": 0.0, "band_gap_with_spin_orbit_eV": 0.0, "magnetic_order": "none"}, "notes_on_the_results": {"notes": ["HSE06 with spin–orbit coupling wasn't run, since so plain a metal would have no gap with it either."]}, "run_times": {"this_property": ["HSE06 single point with band energies (16 atoms, 64 k-points, bands at 7 k-points): 94 s on 16 vCPUs (Intel Xeon)."]}}